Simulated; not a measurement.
{"film": "amorphous In–Ga–Zn oxide (In:Ga:Zn = 1:3:2)", "defect": "one added H", "method": "Plane-wave PAW DFT in VASP 6.6.1, with the potentials In_d, Ga_d_GW, Zn, O and H, at 450 eV, in a periodic amorphous cell of about 72 metal atoms, made self-consistent at the one k-point (¼, ¼, ¼). Each run begins with a rough one in PBEsol, which in a charged cell gives a BRMIX warning, as it starts from neutral atoms. Every run is a single point at a structure that r²SCAN relaxed in our DFT code, in a cell that a learned potential had quenched. A defect's structure is a minimum from a search about one site. It needn't be the lowest there, nor its charge the stable one. The cell has one defect for about 100 O, and a uniform background cancels any charge. Its O are matched to the perfect film's by the least movement, which also names any vacant site, and a distance from the defect is from the nearest of that site and its H. r²SCAN and LAK are meta-GGAs, and HSE06 is a screened hybrid. A shift is a core electron's binding energy, as XPS sees it, less its element's mean in the perfect cell. An initial-state shift has no hole, and is that of the depth of r²SCAN's 1s level, for the metals too. A shift with the hole comes from the cost in total energy of taking an electron from one atom's O 1s, In 3d, Ga 2p or Zn 2p shell and out of the cell, while the valence electrons relax, without spin, and the atoms and the other core electrons are held. That cost less the 1s level's depth is set against its mean over eight O, or two atoms of that metal, drawn at random from the perfect cell, and the difference is added to the initial-state shift. A defect's cell is aligned with the perfect one on the levels of the half of the atoms that lie furthest from the defect. The atoms described are any hydroxyl's O, the nearest metal to any H on metal and, where electrons are trapped, the nearby metal or pair of metals whose spheres gain most s electrons in r²SCAN. Beside an H, those must also match the metals that hold the electrons in our DFT code. If that leaves no O or no metal, the most changed one is added, which is that within 4 Å whose 1s level the defect moves most, up or down. In, Ga and Zn count as bonded to O within 2.65, 2.35 and 2.5 Å, and to H within 2.45, 2.2 and 2.25, and H to O within 1.3.", "film's_making": "The film is modelled by 8 cubic, periodic and stoichiometric cells of 168 atoms, with no surface and no hydrogen of their own. A learned potential cooled each from a melt, at 10 K/ps from 1,900 to 700 K, at no pressure. r²SCAN relaxed the cells to zero pressure, though a cube keeps a shear stress of about 1 GPa, and aged them: it put a vacancy (neutral, and +2) or a proton at each O, or a hydride beside each metal atom, relaxed, undid that and relaxed again, and kept any form that was over 0.04 eV lower with no O–O or metal–metal bond. A wider search can still find lower ones. A sputtered or ALD film isn't made so, and its structure may differ.", "known_errors": "An initial-state shift can have the wrong sign beside a defect: in our first 450 or so defects, r²SCAN's hole added 0.4 to 1.0 eV at a hydroxyl, and took 0.3 to 1.0 eV from a metal with trapped electrons, 0.2 ± 0.1 from a hydride's metal and 0.1 ± 0.2 from an O beside a vacancy. Beside a charged defect that was alone, with no free carriers, the shifts would be roughly 0.2 eV higher for each positive charge and lower for each negative one, which can be 100% of them, and that isn't added. The few drawn atoms leave the zero of the shifts with a hole unsure by about 0.04 eV, or 8% of a shift of 0.5 eV. In five defects' cells, a cutoff of 600 eV or four k-points moved r²SCAN's shifts by at most 0.01 eV, or 2% of their mean size. Between gases, such shifts were within about 5% of those of PySCF with all electrons, though each metal had only two or three gases. No larger cell was tried, and no second code has repeated a film.", "lab_check": "Against hydroxyls' measured O 1s shifts in eight crystalline hydroxides and oxyhydroxides, r²SCAN's were 14% (0.16 eV) off on average, mostly too small, which passes our bar of 25%. LAK's and HSE06's were 12% off. In amorphous InGaZnO₄, ZnGa₂O₄ and ZnAl₂O₄, seven separations of O 1s from a metal's line, less the same in that metal's own oxide, were 92% (0.23 eV) off in r²SCAN, which misses that bar, though the sources themselves scatter by 0.1 to 0.3 eV. The shifts of metal–metal bonds in GaSe and InSe had the right sign and were 33% too small, but are too few for a test. No shift at a vacancy or a hydride was checked.", "series": "XPS shifts: added H atoms in amorphous In–Ga–Zn oxide (In:Ga:Zn = 1:3:2)", "cell": {"name": "cell 1, site 116", "atoms_with_no_defect": "In12 Ga36 Zn24 O96", "side_Å": 12.82, "film's_density_g/cm³": 5.48}, "charge": "−1", "hydrogen_is": "H on metal", "atoms_within_4_Å_of_the_defect_or_described_below,_by_their_numbers_in_this_cell,_xyz_in_Å": "H 168: 0.00 0.00 0.00; Zn 59: 0.38 0.04 -1.65; Zn 62: 0.10 -0.67 1.95; Ga 38: -2.46 0.29 0.35; O 73: -1.97 -0.59 1.88; O 151: -2.51 -0.88 -1.04; O 137: 2.24 0.70 -1.72; O 106: 0.89 -1.79 -2.12; O 94: -0.79 1.71 2.30; O 83: 0.93 -2.43 1.45; O 117: -2.34 1.99 -0.59; In 1: 0.91 -2.99 -0.51; O 138: 1.96 -0.24 2.58; O 141: -0.61 1.05 -3.03; Zn 71: -1.31 2.96 0.89; O 91: 0.19 3.57 -0.06; Ga 21: 3.55 0.10 -0.64; Ga 26: -2.45 -2.69 -0.84; O 116: 3.40 1.42 0.67; Zn 49: 2.91 -1.72 1.74; Ga 15: 2.79 1.32 2.43", "about_this_form": ["This form came from a search for H on metal, which usually isn't the lowest at this charge: in r²SCAN a hydroxyl beside a metal–metal bond is often lower."], "atoms": [{"line": "O 1s of atom 151", "is": "the most changed O within 4 Å", "neighbours_(and_how_many_O_each_metal_has)": "Ga at 1.81 Å (4 O), Ga at 1.82 Å (4 O), Zn at 2.30 Å (5 O)", "from_the_defect_Å": 2.85, "in_the_perfect_film": "Ga at 1.87 Å (4 O), Ga at 1.92 Å (5 O), Zn at 2.20 Å (4 O)", "moved_from_there_Å": 1.24, "initial-state_shift_in_r²SCAN_eV": -0.19, "of_which_the_change_from_the_perfect_film_eV": -0.41, "shift_with_the_hole_eV": {"r²SCAN": -0.12, "LAK": -0.13, "HSE06": -0.12}}, {"line": "Zn 2p of atom 59", "is": "the nearest metal to an H on metal", "neighbours": "O at 1.96, 1.97 and 1.98 Å; H at 1.69 Å; nearest metal Ga at 3.27 Å", "from_the_defect_Å": 1.69, "in_the_perfect_film": "O at 1.92, 1.92, 2.01 and 2.20 Å; nearest metal Ga at 3.13 Å", "moved_from_there_Å": 0.33, "initial-state_shift_in_r²SCAN_eV": -0.11, "of_which_the_change_from_the_perfect_film_eV": 0.01, "shift_with_the_hole_eV": {"r²SCAN": -0.42, "LAK": -0.47, "HSE06": -0.43}}], "other_atoms_within_4_Å": {"columns": "the atom (and its neighbours), its distance from the defect in Å, its initial-state shift in r²SCAN, and the change in that from the perfect film, in eV", "rows": ["Zn 62 (4 O and 1 H, was 4 O) 2.06 -0.19 -0.37", "Ga 38 (4 O, was 5 O) 2.50 0.16 0.06", "O 73 (Ga2Zn) 2.79 -0.30 -0.02", "O 137 (InGaZn) 2.91 -0.45 -0.19", "O 106 (InZn2) 2.91 -0.60 -0.23", "O 94 (Ga2Zn) 2.97 -0.36 -0.14", "O 83 (In2Zn2) 2.98 -0.16 -0.22", "O 117 (InGa2Zn) 3.13 0.56 0.35", "In 1 (4 O) 3.16 0.04 -0.01", "O 138 (GaZn2) 3.25 -0.30 -0.17", "O 141 (InGaZn) 3.26 -0.13 0.01", "Zn 71 (4 O) 3.36 0.27 -0.10", "O 91 (InGaZn) 3.57 -0.21 0.07", "Ga 21 (4 O) 3.60 0.08 -0.06", "Ga 26 (4 O) 3.73 -0.14 -0.28", "O 116 (InGa3) 3.75 0.22 0.08", "Zn 49 (5 O) 3.80 0.08 -0.07", "Ga 15 (4 O) 3.93 -0.06 0.00"]}, "initial-state_shifts_in_r²SCAN_of_the_cell's_96_O": {"mean_change_from_the_perfect_film_of_the_11_within_4_Å_eV": -0.08, "greatest_eV": {"here": 0.86, "at_the_same_sites_in_the_perfect_film": 0.8}, "number_over_+0.8_eV": {"here": 1, "at_the_same_sites_in_the_perfect_film": 0}}, "rough_addition_to_the_shifts_beside_the_defect_if_it_were_alone,_with_no_background_or_free_carriers,_as_a_point_charge_in_the_film's_calculated_static_permittivity_eV": -0.23, "mean_seconds_for_one_hole_on_16_vCPUs,_with_the_last_two_starting_from_r²SCAN's_orbitals": {"the start in PBEsol": 298, "r²SCAN": 469, "LAK": 432, "HSE06": 3286}, "run_times": ["r²SCAN ground state, with core levels and field gradients, in VASP, 2 runs (168 to 169 atoms): 575 to 764 s each on 16 vCPUs (AMD EPYC, Intel Xeon).", "single points with a core hole in r²SCAN, then LAK, then HSE06, in VASP, 2 runs (169 atoms): 3,976 to 4,998 s each on 16 vCPUs (AMD EPYC, Intel Xeon).", "LAK ground state, with core levels and field gradients, in VASP (169 atoms): 540 s on 16 vCPUs (Intel Xeon).", "HSE06 ground state, with core levels and field gradients, in VASP (169 atoms): 2,565 s on 16 vCPUs (AMD EPYC)."]}